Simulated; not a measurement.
{"formula": "La2IrPdAu", "space_group": "P4/nmm", "property": "relaxed structure and formation energy", "method": {"name": "r²SCAN", "program": "our DFT code", "known_error": "On alloys and other crystals with few anions or none in our tests, it missed measured formation enthalpies by 0.05 eV per atom and volumes by 1.5% on average. Its competing phases and elements may have used any of our builds. Put on one zero, their energies agreed within 0.13 meV per atom in nine of ten, but about one magnetic run in fifty ended in another state."}, "notes": ["A learned potential took the relaxation's first steps, and DFT finished it. No distortion of lower symmetry was looked for, except any that an order of spins or orbitals brings, so the crystal may be unstable against one.", "The values with spin–orbit coupling rest on a further run, with no atom moved. All the others leave it out. In our tests on six compounds, our DFT code and VASP differed by 0.01 eV per atom on average in the coupling's effect on the formation energy.", "The hull is built from a list of measured and predicted phases of these elements, in the same method. Most of those were relaxed by a learned potential and then loosely by DFT, which in a few left the potential's cell as it was.", "In our tests the cohesive energies of 22 transition metals missed by 0.4 eV per atom on average, and a compound carries its elements' errors in proportion.", "The states at the Fermi level are averaged over about 0.1 eV.", "A label such as La1 counts that element's sites, in the structure's order.", "Our list of phases has no other structure of this formula, so none was compared."], "structure": {"origin_choice": 2, "cell": {"a": 4.281, "c": 13.235}, "sites": [["La", "2c", 0.25, 0.25, 0.1796], ["La", "2c", 0.25, 0.25, 0.6097], ["Ir", "2c", 0.25, 0.25, 0.3843], ["Pd", "2a", 0.75, 0.25, 0], ["Au", "2c", 0.25, 0.25, 0.8624]], "relaxed_in": "r²SCAN", "before_relaxation": {"source": "a calculated one from the Alexandria database", "space_group": "P4/nmm", "origin_choice": 2, "cell": {"a": 4.296, "c": 13.295}, "sites": [["La", "2c", 0.25, 0.25, 0.1795], ["La", "2c", 0.25, 0.25, 0.6095], ["Ir", "2c", 0.25, 0.25, 0.3856], ["Pd", "2a", 0.75, 0.25, 0], ["Au", "2c", 0.25, 0.25, 0.8593]]}}, "values": {"formation_energy_eV_per_atom": -0.796, "energy_above_hull_meV_per_atom": 79, "cohesive_energy_eV_per_atom": 5.3, "band_gap_eV": 0.0, "states_at_fermi_level_per_eV_per_atom": 0.34, "unenhanced_sommerfeld_coefficient_mJ_per_K2_per_mol_of_atoms": 0.8, "density_g_per_cm3": 10.59, "volume_Å3_per_atom": 24.25, "magnetic_order": "none", "formation_energy_with_spin_orbit_eV_per_atom": -0.774, "band_gap_with_spin_orbit_eV": 0.0, "states_at_fermi_level_with_spin_orbit_per_eV_per_atom": 0.35, "dimensions_of_bonding": 3, "is_polar": false, "nearest_neighbours_Å": {"La–Ir": 2.71, "Pd–Au": 2.81}, "neighbours": {"La1": "1 Ir at 2.71 Å, 4 Au at 3.08 Å and 4 Pd at 3.20 Å", "La2": "5 Ir (1 at 2.98 and 4 at 3.03 Å) and 1 Au at 3.34 Å", "Ir": "6 La (1 at 2.71, 1 at 2.98 and 4 at 3.03 Å) [octahedron, uneven bonds]", "Pd": "4 Au at 2.81 Å, 4 Pd at 3.03 Å and 4 La at 3.20 Å [cuboctahedron]", "Au": "4 Pd at 2.81 Å and 5 La (4 at 3.08 and 1 at 3.34 Å)"}, "lowest_mixture_of_other_formulas": [{"formula": "La2IrAu", "space_group": "C2/m", "share_of_atoms": 0.364, "formation_energy_eV_per_atom": -0.896, "structure_is_from": "our own calculations"}, {"formula": "LaPdAu", "space_group": "P-62m", "share_of_atoms": 0.327, "formation_energy_eV_per_atom": -0.896, "structure_is_by_analogy": true}, {"formula": "LaIr2", "space_group": "Fd-3m", "share_of_atoms": 0.164, "formation_energy_eV_per_atom": -0.781, "structure_is_from": "the Materials Project"}, {"formula": "La3Pd5", "space_group": "Fdd2", "share_of_atoms": 0.145, "formation_energy_eV_per_atom": -0.879, "structure_is_by_analogy": true}], "energy_above_that_mixture_meV_per_atom": 79}, "notes_on_the_results": {"notes": ["The formation energy is relative to double hcp La, fcc Ir, fcc Pd (ferromagnetic in r²SCAN, unlike the real metal; the moments lower that metal by about 10 meV per Pd atom) and fcc Au.", "No lower state came from starting with parallel spins."]}, "run_times": {"relaxation_and_ground_state": ["The learned potential PET-MAD, first guess at the structure, which DFT may not use (10 atoms): 12 s on 4 vCPUs (AMD EPYC).", "Our DFT code, r²SCAN single point, 5 runs (10 atoms): from 13 s (128 k-points, light settings) to 32 s (128 k-points, spin-polarised, light settings) on 4 vCPUs (Intel Xeon), summing to 2.0 min.", "Our DFT code, r²SCAN relaxation (10 atoms, 144 k-points, 6 steps): 47 s on 4 vCPUs (Intel Xeon).", "Our DFT code, r²SCAN single point with band energies (10 atoms, 243 k-points, bands at 111 k-points): 14 s on 16 vCPUs (Intel Xeon).", "Our DFT code, r²SCAN single point with density of states (10 atoms, 147 k-points, 1,176-point k-mesh for the density of states): 16 s on 16 vCPUs (Intel Xeon).", "Our DFT code, r²SCAN+SOC single point with density of states (10 atoms, 147 k-points, 1,176-point k-mesh for the density of states): 48 s on 16 vCPUs (Intel Xeon).", "Together these used 33 vCPU-minutes."]}}